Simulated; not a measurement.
{"formula": "BaSiO3", "space_group": "R-3m", "property": "point defect", "of": {"defect": "As on Si's site", "site": ["Si", "3b", 0, 0, 0.5]}, "method": {"name": "r²SCAN supercell at one k-point, searched from several starting structures in PBEsol, relaxed in VASP, given its energies by single points in our DFT code, corrected for its size, and set against HSE06's band edges", "program": "VASP 6.6.1 for the supercells' structures, with our DFT code for their energies, our DFT code for the band edges and the permittivity, and pydefect 0.10.1 for the correction", "known_error": "Twenty donors' levels were 0.15 eV from measured ones on average, but the seven deeper than 0.1 eV were 0.4 off and the worst 1.4; formation energies were 0.5 eV off for Schottky and Frenkel pairs, nearly all in halides, and a like calculation of neutral oxygen vacancies was 0.8 eV off. All those tests but the oxygen vacancies' had VASP's energies for the supercells, and not our DFT code's. The cells weren't relaxed again in our DFT code, which would usually change the energies only slightly."}, "notes": ["Charges from +1 to −1 were calculated, in a supercell of 90 atoms whose images lie 10.8 Å apart. There, at one mean-value k-point, away from Γ, VASP relaxed eleven defect structures with PBEsol, and then, with r²SCAN, the best at each charge that the defect held. A relaxation stops, often at its first step in the second functional, once it is predicted to gain under 4 meV more in the first or 8 meV in the second, and that gain is counted. One that runs out of steps may have up to 50 meV left. The size correction (after Kumagai and Oba) uses a static permittivity of 17 to 27 by axis. Of two sites it is on the one that is lowest at a charge of +1, by 0.06 eV in PBEsol. Its other charges were started only there, and on another site its levels may differ.", "The remaining notes are on the crystal's structure and ground state.", "A real form can lie above another if it is made at high pressure or temperature. DFT can also misrank two forms, as r²SCAN puts rutile above anatase, and hcp Co above bcc.", "The gap in r²SCAN is typically 20 to 30% too narrow, by our tests."], "caution": "Some of these results are doubtful; see the notes after them.", "values": {"host_band_gap_eV": 5.31, "stable_charges": [1], "further_charges_may_be_stable": true, "transition_levels": [], "formation_energy_with_fermi_level_at_valence_band_top_eV": {"+1": -1.7}, "formation_energy_with_fermi_level_in_mid_gap_eV": 0.96, "growth_for_these_energies": {"favours_the_defect": "most", "chemical_potentials_from_elements_at_0_K_eV": {"As": 0.0, "Si": -4.33}, "in_equilibrium_with": ["the phases into which the crystal would decompose, in its place", "elemental As", "solid Ba₂SiO₄ from the Materials Project", "solid Ba₂Si₃O₈ from the Materials Project", "solid Ba₃(AsO₄)₂ from the Materials Project"]}}, "structure": {"cell": {"a": 5.552, "c": 19.967}, "sites": [["Ba", "3a", 0, 0, 0], ["Ba", "6c", 0, 0, 0.2135], ["Si", "3b", 0, 0, 0.5], ["Si", "6c", 0, 0, 0.3806], ["O", "9e", 0.5, 0, 0], ["O", "18h", 0.1413, 0.8587, 0.5583]], "relaxed_in": "r²SCAN", "starting_structure": "a calculated one from the Materials Project"}, "ground_state": {"method": "r²SCAN", "program": "our DFT code", "energy_above_hull_meV_per_atom": 256, "magnetic_order": "none"}, "notes_on_the_results": {"notes": ["Aligned by the mean electrostatic potential, HSE06's valence-band top lies 0.88 eV below r²SCAN's, and its conduction-band bottom 0.17 eV above r²SCAN's, whose gap is 4.26 eV with the supercell's settings. Unless it is said below, a deep level stays put while those edges move, so its depth changes by that edge's shift.", "The formation energies and levels are from single points in our DFT code with r²SCAN, at the same k-point, on the structures that VASP relaxed: the perfect cell's and the defect's at charges of +1, 0 and −1. The elements' energies are our DFT code's too, as the chemical potentials are. The structures, the spins, the orbitals that decide which states count and the relaxation that follows a capture are VASP's. So are r²SCAN's own gap and band edges above.", "At a charge of +1, it has 6 O at 1.82 Å, where Si had 6 O at 1.79 Å. At a charge of −1, it has 6 O at 2.07 Å and 2 Si at 2.50 Å, where Si had 6 O at 1.79 Å and 2 Si at 2.38 Å.", "These energies put the crystal 236 meV per atom above its competing phases of other formulas, so it is taken as level with them, which narrows the chemical potentials' range or fixes them.", "The following capture's numbers are only for information, and aren't settled, since the energy of one of its two charges isn't. At a charge of −1 the defect can capture a hole from the valence-band top, which frees 3.64 eV. The atoms then move, by 2.0 amu^½ Å in mass-weighted distance, and give 1.38 eV to phonons, so the emission peaks at 2.25 eV. Of that relaxation, 0.44 eV is the correction for the cell's size, mostly for the ions' polarisation beyond it. The motion and its forces are only those within the cell. By the forces that set off that motion, the phonons' mean energy is 67 meV, and so the Huang–Rhys factor is 21. That makes the band 0.72 eV wide at half its height in the cold, and 0.77 eV at 300 K. The two states' parabolas cross 0.92 eV up, which is the classical barrier to capture without light. Any error in HSE06's gap passes into these energies. This capture is at the level (0/−1), 3.64 eV above the valence-band top and 1.67 eV below the conduction-band bottom. That isn't among the levels above, since the state at a charge of 0 misses being stable by 0.42 eV where it comes nearest. In that state, with one unpaired electron, it has 6 O at 1.96 Å, where Si had 6 O at 1.79 Å.", "At a charge of −1, but for the move of the conduction-band bottom to HSE06's, electrons are bound hardly more deeply than in the perfect crystal, if at all, and may lie on the host. So that charge isn't counted. Whether a charge more negative than +1 is stable isn't known, since that turns on an energy that this method can't give.", "These numbers aren't settled, and are only for information. With the Fermi level at the valence-band top, the formation energy came out at 2.79 eV at a charge of 0 and 6.43 eV at −1. Counted from the valence-band top, the runs put the level (+1/−1) at 4.06 eV.", "O₂ is taken as no richer than at 1000 K and 1 bar, and all else is at 0 K. With the Fermi level less than 1.70 eV above the valence-band top its energy is below zero, so it would form until it had pushed the Fermi level back. No growth is in equilibrium with so unstable a crystal. Its own atoms' chemical potentials are on average 0.24 eV higher than those that are used, and one element's may be many times that, which would shift the formation energies, but not the levels.", "Only the nearest neighbours are listed, so longer bonds may be left out. HSE06 often makes so wide a gap too narrow, by a few tenths of an eV or, in the widest, by over 2 eV, so levels may lie further from one edge or both than is given, and one just inside the true gap may be missed. The edges' error also passes into the formation energies of charged states, and of those with a shallow or localised carrier.", "The remaining notes are on the crystal's structure and ground state.", "The crystal lies 256 meV per atom above another structure of this formula, one from the Materials Project in space group C2/c."]}, "run_times": {"this_property": ["Our DFT code, r²SCAN single point (15 atoms, 4×4×4 k-mesh): 9 s on 4 vCPUs (AMD EPYC).", "Our DFT code, HSE06 single point with band energies (15 atoms, 36 k-points, bands at 1 k-point): 25 s on 16 vCPUs (AMD EPYC).", "Our DFT code, r²SCAN single point with band energies (15 atoms, 128 k-points, bands at 4 k-points): 8 s on 4 vCPUs (AMD EPYC).", "Our DFT code, r²SCAN DFPT Γ-point phonons, permittivity and Born charges with their ground state (15 atoms, 4×4×4 k-mesh, further k-points of its own for the field's response): 27 s on 16 vCPUs (AMD EPYC).", "pydefect, finite-size charge corrections, 11 runs: 2 to 3 s each on 4 vCPUs, summing to 30 s.", "Our DFT code, r²SCAN single point, 4 runs (90 atoms, 1 k-point): from 30 s to 2.0 min (spin-polarised) on 4 vCPUs (Intel Xeon), summing to 5.4 min.", "Its runs, timed or not, include those on the perfect crystal, and any on an element, but not those behind its hull of competing phases."]}}